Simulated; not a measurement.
{"formula": "NaCe3Se4", "space_group": "Pm-3m", "property": "electric field gradients and quadrupole couplings", "method": {"name": "r²SCAN+rVV10", "program": "dft", "known_error": "In our tests on 74 crystals, none a known magnet or with a U, 83 quadrupole couplings lay typically 10% from the measured ones, but small ones can be far off, and in four salts with nearly degenerate d orbitals Fe's Mössbauer splittings were mostly 1.6 to 3 times too large."}, "notes": ["The gradients are for atoms at rest. Vzz is the tensor's principal value of largest size. A site's number counts its element's sites in the structure's order.", "Spin–orbit coupling is left out, which can move the gradients at and beside Ce. In our tests it moved some heavy elements' by next to nothing, and Bi's in Bi₂Se₃ by over half.", "The gradients are those of the magnetic state, whose order, uneven filling of the orbitals or slight distortion can give a site a gradient or an asymmetry that the structure's symmetry forbids. Where it makes a site's atoms differ, the largest is given.", "The remaining notes are on the crystal's structure and ground state.", "r²SCAN leaves the 4f electron of trivalent Ce at the Fermi level, which can make an insulator a metal. A partly filled 4f shell has several states in r²SCAN, and a calculation can end in one that is up to 0.1 eV per atom above the lowest.", "r²SCAN+rVV10 can give a metal moments that are too large, or that the real one lacks, and can choose the wrong order."], "caution": "Some of these results are doubtful; see the notes after them.", "structure": {"cell": {"a": 5.992}, "sites": [["Na", "1a", 0, 0, 0], ["Ce", "3c", 0, 0.5, 0.5], ["Se", "1b", 0.5, 0.5, 0.5], ["Se", "3d", 0.5, 0, 0]], "relaxed_in": "r²SCAN+rVV10", "starting_structure": "a calculated one from the Alexandria database"}, "values": {"sites": {"Na": {"Vzz_1e21_V_per_m2": 0.0}, "Ce": {"Vzz_1e21_V_per_m2": null}, "Se1": {"Vzz_1e21_V_per_m2": -0.22, "asymmetry": 0.0, "Vzz_axis": "along ⟨111⟩"}, "Se2": {"Vzz_1e21_V_per_m2": -0.16, "asymmetry": 0.57, "Vzz_axis": "at 46° to its shortest bond (to Ce)"}}}, "ground_state": {"method": "r²SCAN+rVV10", "program": "dft", "energy_above_hull_meV_per_atom": 14, "magnetic_order": "antiferromagnetic", "kind_of_order_is_decided_in_this_method": false}, "notes_on_the_results": {"notes": ["In 10²¹ V/m², Vzz comes out as −0.24 (asymmetry 0.09) at Ce. That isn't given as a value, since the f shell may be partly filled, and this calculation can't be relied on for which of its orbitals are filled.", "At Se2, a coarser mesh of k-points changes the gradient by 12%.", "By Löwdin's projections, Se1's p orbital along the axis of Vzz holds 1.52 electrons, and the two across it 1.52 each on average; Se2's p orbital along the axis of Vzz holds 1.56 electrons, and the two across it 1.61 each on average. These counts move charge from anions to cations, so they compare only between sites with like neighbours, and to about 0.03 electron. In our tests an imbalance of under 0.2 electron followed the gradient poorly.", "The structure's symmetry would allow no gradient at Se1, but the magnetic order, or a distortion too slight to be shown, breaks that symmetry.", "The remaining notes are on the crystal's structure and ground state.", "The crystal lies 14 meV per atom above another structure of this formula, one from Alexandria in space group Pm-3m, which starts out like this one and relaxes to a lower minimum."]}, "run_times": {"this_property": ["r²SCAN+rVV10 single point with electric field gradients, 2 runs (16 atoms, spin-polarised): 3.6 min (432 k-points) and 7.4 min (6×6×6 k-mesh) on 16 vCPUs.", "r²SCAN+rVV10 single point (16 atoms, 6×6×6 k-mesh, spin-polarised): 67 s on 16 vCPUs (AMD EPYC).", "Together these used 3.2 vCPU-hours."]}}